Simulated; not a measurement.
{"formula": "K3VO3Se", "space_group": "R3c", "property": "spin–orbit splittings at the band edges", "method": {"name": "r²SCAN with spin–orbit coupling", "program": "dft", "known_error": "In our tests on 11 semiconductors with no atom heavier than tellurium, r²SCAN's split-off energies were typically 5% under the measured ones (in Carrier and Wei, arXiv:cond-mat/0403409), while its gaps are usually too narrow, and its spin splittings have had only one test against measurement (Sakano et al., arXiv:1205.3005)."}, "notes": ["The bands, and so the gap, were made self-consistent with spin–orbit coupling, with no atom moved.", "Coordinates of k are in the reciprocal axes of the conventional cell.", "The remaining notes are on the crystal's structure and ground state.", "In a chromate or an alkali metal's vanadate, the gap in r²SCAN can be too wide, as four were by 15 to 23% in our tests."], "structure": {"cell": {"a": 9.579, "c": 13.459}, "sites": [["K", "18b", 0.0031, 0.3169, 0], ["V", "6a", 0, 0, 0.2873], ["O", "18b", 0.0059, 0.1708, 0.8252], ["Se", "6a", 0, 0, 0.1096]], "relaxed_in": "r²SCAN", "starting_structure": "a calculated one, made by putting other elements into a structure from the Materials Project or the Crystallography Open Database and relaxing it with the learned potential PET-OMat"}, "values": {"r²SCAN_gap_without_the_coupling_eV": 3.35, "r²SCAN_gap_with_the_coupling_eV": 3.26, "valence_top_at": "Γ", "conduction_bottom_at": "Γ", "valence_spin_splitting_meV": 0, "valence_spin_splitting_coefficient_α_eV_Å": "under 0.05", "conduction_spin_splitting_meV": 0, "conduction_spin_splitting_coefficient_α_eV_Å": "under 0.05"}, "ground_state": {"method": "r²SCAN", "program": "dft", "energy_above_hull_meV_per_atom": 0, "magnetic_order": "none"}, "notes_on_the_results": {"notes": ["Without the coupling, the valence edge at the zone-boundary point k = (0, 0.5, 1) has three levels within 90 meV. With it, the second pair of levels there lies 82 meV lower than the first, and the third 186 meV lower. The closest fit to one threefold level has a split-off energy of 130 meV. That doesn't count as a value, since without the coupling another level lies only 83 meV beyond them, and may be among those pairs.", "Without the coupling, the conduction edge isn't a threefold level that lies clear of the other bands, so it gets no split-off energy.", "Spins at the valence edge: the band's two branches lie within 1 meV of each other. Near Γ they have no splitting that is linear in k, or one with a coefficient under 0.05 eV Å.", "Spins at the conduction edge: the band's two branches lie within 1 meV of each other. Near Γ they have no splitting that is linear in k, or one with a coefficient under 0.05 eV Å. The fit gives about 0.008, which is too small to be resolved here."]}, "run_times": {"this_property": ["r²SCAN+SOC single point with band energies (16 atoms, 32 k-points, with a search for the band edges over many further k-points): 66 s on 16 vCPUs (Intel Xeon)."]}}